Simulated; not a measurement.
{"formula": "OsP4", "space_group": "P2_1/c", "property": "lattice thermal conductivity", "of": {"temperature_K": 300}, "method": {"name": "the phonons' Boltzmann equation with three-phonon, four-phonon and isotope scattering, and wave-like tunnelling between branches, on forces from r²SCAN", "program": "The DFT code, phono3py 4.13 and FourPhonon 1.3, with our own scripts for the force constants", "known_error": "In our test of r²SCAN near 300 K on 44 crystals that are bonded in three dimensions, it lay typically 13% above single crystals' measured values and 50% above polycrystals', and one in ten was off by a factor of 2."}, "notes": ["The conductivity is a mean over directions, for the perfect lattice as it is at 0 K, whether or not that survives to this temperature.", "The force constants were fitted to the forces in 142 randomly displaced supercells, with Born charges found by perturbation theory with r²SCAN.", "The strongest bonds set the cubic forces' share, which says little of a loosely held atom.", "The carriers' medians are weighted by the heat that each mode carries, and that of the free path needn't be the product of the other two. These medians follow whichever modes still carry the heat, so more scattering can raise them.", "Branches are counted from the lowest at each wavevector.", "The phonons' mesh has 847 wavevectors, and a listed mode's share of the heat is that of all its equivalent wavevectors together. The modes nearest Γ also stand for the longer waves that the mesh misses, so their shares, and those of the lowest frequencies, depend on the mesh.", "Tunnelling between branches is in the conductivity, and is left out of the shares of the heat and of the medians.", "The grains' walls are taken to scatter every phonon. The values by axis within one grain include tunnelling.", "An element's sites are numbered in the order in which the structure lists them.", "Wavevectors q are in the reciprocal axes of the conventional cell.", "The values leave out spin–orbit coupling."], "caution": "The crystal's structure or ground state is in some doubt; see the notes after the results.", "values": {"conductivity_W_per_m_K": 21, "conductivity_by_axis_W_per_m_K": {"a": 19, "b": 19, "c": 25}, "principal_conductivities_W_per_m_K": [18, 19, 25], "isotopically_pure_conductivity_W_per_m_K": 21, "conductivity_in_100_nm_grains_W_per_m_K": 8.8, "conductivity_by_axis_within_one_100_nm_grain_W_per_m_K": {"a": 8.0, "b": 8.6, "c": 9.9}, "frequency_below_which_heat_is_carried_in_100_nm_grains_cm-1": {"50%": 101, "90%": 265}, "percent_of_heat_by_the_lowest_three_branches_in_100_nm_grains": 70, "lattice_thermal_diffusivity_mm2_per_s": 9.7, "isochoric_heat_capacity_MJ_per_m3_K": 2.15, "heat_carriers": {"median_free_path_nm": 170, "median_speed_km_per_s": 3.9, "median_lifetime_ps": 38, "percent_of_heat_capacity_that_carries_half_the_heat": 0.74}, "frequency_below_which_heat_is_carried_cm-1": {"50%": 70, "90%": 152}, "percent_of_heat_by_frequency_cm-1": {"0 to 50": 29, "50 to 100": 45, "100 to 150": 16, "150 to 200": 2, "200 to 250": 3, "250 to 300": 2, "over 300": 3}, "percent_of_heat_by_branch": {"1": 36, "2": 26, "3": 24, "4": 2, "5": 3, "6": 1, "7 to 30": 8}, "modes_that_carry_the_most_heat": [{"branch": 3, "at": "q = (0, 0, 1/7)", "equivalent_wavevectors": 2, "frequency_cm-1": 47, "speed_km_per_s": 6.8, "lifetime_ps": 130, "percent_of_heat": 3.5}, {"branch": 1, "at": "q = (1/11, 1/11, 0)", "equivalent_wavevectors": 4, "frequency_cm-1": 33, "speed_km_per_s": 3.6, "lifetime_ps": 270, "percent_of_heat": 3.4}, {"branch": 1, "at": "q = (1/11, 0, 0)", "equivalent_wavevectors": 2, "frequency_cm-1": 28, "speed_km_per_s": 4.9, "lifetime_ps": 160, "percent_of_heat": 2.1}, {"branch": 3, "at": "q = (1/11, 0, −1/7)", "equivalent_wavevectors": 2, "frequency_cm-1": 63, "speed_km_per_s": 6.9, "lifetime_ps": 80, "percent_of_heat": 2.1}, {"branch": 2, "at": "q = (1/11, 1/11, 0)", "equivalent_wavevectors": 4, "frequency_cm-1": 40, "speed_km_per_s": 4.8, "lifetime_ps": 95, "percent_of_heat": 2.1}, {"branch": 3, "at": "q = (0, 1/11, 0)", "equivalent_wavevectors": 2, "frequency_cm-1": 43, "speed_km_per_s": 6.3, "lifetime_ps": 88, "percent_of_heat": 2.0}, {"branch": 1, "at": "q = (1/11, 1/11, −1/7)", "equivalent_wavevectors": 4, "frequency_cm-1": 44, "speed_km_per_s": 4.2, "lifetime_ps": 120, "percent_of_heat": 1.9}, {"branch": 3, "at": "q = (0, 1/11, 1/7)", "equivalent_wavevectors": 4, "frequency_cm-1": 66, "speed_km_per_s": 6.6, "lifetime_ps": 43, "percent_of_heat": 1.8}], "heat_capacity_weighted_anharmonic_linewidth_percent_of_frequency": 0.52, "cubic_forces_at_classical_thermal_displacements_percent_of_harmonic": 11, "four_phonon_percent_of_heat_carrying_phonons_scattering": 2, "tunnelling_percent_of_conductivity": 1}, "structure": {"cell": {"a": 4.708, "b": 4.694, "c": 7.122, "beta": 99.64}, "sites": [["Os", "2a", 0, 0, 0], ["P", "4e", 0.2162, 0.19, 0.7486], ["P", "4e", 0.378, 0.6516, 0.0891]], "relaxed_in": "r²SCAN", "starting_structure": "a calculated one from the Materials Project"}, "ground_state": {"method": "r²SCAN", "program": "dft", "energy_above_hull_meV_per_atom": 17, "magnetic_order": "none"}, "notes_on_the_results": {"notes": ["The direction of the lowest principal value lies 8° from the normal to b and c.", "The conductivity would be 2% higher without four-phonon scattering, and 1% lower in the relaxation-time approximation.", "Our own correction for the longest sound waves, which phono3py's mesh samples poorly, gives 14% of the conductivity.", "By the fitted force constants, the lowest optical mode at Γ is 141 cm⁻¹, moving the atoms mostly along a, with 93% of its kinetic energy on Os; and the lowest mode of the waves that double the cell, at q = (0, 0, 1/2), is 93 cm⁻¹, with 64% of its kinetic energy on Os and 36% on P (21% on P1 and 15% on P2). A mode can be low because its atoms are heavy, so these shares needn't show which atom is held most loosely.", "A separate calculation of its harmonic spectrum, by frozen waves, found no imaginary mode at its own wavevectors.", "The remaining notes are on the crystal's structure and ground state.", "The crystal lies 17 meV per atom above another structure of this formula, one from the Materials Project in space group P-1.", "At its size, the gap in r²SCAN is typically 20 to 40% too narrow, by our tests, and can be under half the real one."]}, "run_times": {"this_property": ["Drawing of randomly displaced supercells: 1 s on 4 vCPUs (AMD EPYC).", "r²SCAN single point, 98 runs: from 6 s (50 atoms, 12 k-points) to 18 s (50 atoms, 3×3×3 k-mesh) on 16 vCPUs (AMD EPYC), summing to 15 min.", "r²SCAN single point, 48 runs: from 9 s (30 atoms, 12 k-points) to 17 s (30 atoms, 18 k-points) on 4 vCPUs (AMD EPYC), summing to 11 min.", "r²SCAN DFPT permittivity and Born charges with their ground state (10 atoms, 160 k-points, further k-points of its own for the field's response): 23 s on 16 vCPUs (AMD EPYC).", "phono3py and FourPhonon, phonon Boltzmann transport with three-phonon scattering and randomly sampled four-phonon processes, after a fit of force constants to given forces (10 atoms, 847 three-phonon q-points): 4.8 min on 16 vCPUs (Intel Xeon).", "Together these used 6.1 vCPU-hours."]}}